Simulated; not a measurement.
{"material": "amorphous La₀.₉Sr₀.₁O₁.₄₅ on Si", "family": "amorphous insulators on silicon, germanium and other cubic channels", "design": {"channel": "Si", "host": "La", "guest": "Sr", "share": 0.1, "nitrogen": 0}, "what": "one periodic stack of amorphous La₀.₉Sr₀.₁O₁.₄₅ and Si(001), with two interfaces", "formula": "La36Sr4O74Si88", "method": "A stack is periodic, with two abrupt interfaces on Si(001), and has no native oxide, interlayer, hydrogen or fixed charge. The insulator has just enough extra anions to take the electrons of the faces' cut bonds. The insulator was melted and quenched between the faces by the learned potential PET-MAD, with every mass set to 25 u, under restraints that keep the channel whole, its back bonds free of anions, the anions apart and the film unpolarised. Then r²SCAN relaxed it for up to about eight steps at one k-point, with the channel's inner planes held, and lined up the two sides by the potentials at their atoms. The insulator's edges are medians over 6 cells of the glass alone, which PET-MAD quenched and r²SCAN relaxed. They are from PBE0 with 1/ε∞ of exact exchange, in one snapshot of PET-MAD's zero-point and 300 K vibrations. The channel's edges are HSE06's at r²SCAN's lattice, with the valence edge raised as spin–orbit coupling raises r²SCAN's. The code is our DFT code, but for the channel's lattice and spin–orbit shift and the glass's ε∞, which are VASP's.", "check_against_measurements": {"summary": "This method failed its check, against internal photoemission from one group on 12 channels and photoemission from seven groups on silicon. Between channels, a change in the insulator's conduction edge over the channel's valence edge was 0.68 eV off (root mean square), where 0.5 was allowed and predicting no change gives 0.70. A change of insulator was 0.69 eV off for electrons, against 0.64, and 0.87 for holes, against 0.92. Without silica, both were about twice as far off as predicting no change. Against internal photoemission, the conduction edges of insulators other than silica lay 0.5 eV too low on silicon, on average, and 0.5 eV too high on germanium. Barriers for holes were 0.7 eV too high on average, and Al₂O₃'s and HfO₂'s on silicon 0.9 to 2.3 eV too high. Nine of the alloy channels weren't compared, SiGe among them. The channel's gap, which the barrier for electrons subtracts, is unchecked, as are the density, the permittivity and the bonds.", "properties": {}}, "caveats": ["The potential feels no long-range field, and it sets where the ions near the interface end up, and so the interface's dipole. Melting eight pairs again in r²SCAN moved their mean barriers by up to 0.7 eV, and the standard errors leave that out.", "A stack has a gap if r²SCAN gives it over 0.3 eV at its one k-point. The others are averaged in, and the mean is unsound if they are the majority.", "By our own rule, a cell is partly crystallised if its cations' strongest Bragg peak is over half a perfect crystal's. Glassy ones have 0.15 to 0.4 of it, and some lie between.", "The hybrid's gaps of these glasses can miss those of real films by about 2 eV either way. Silica's is 9.9 eV against a measured 8.9 (Afanas'ev and Stesmans, 2000)."], "against_photoemission": "This very pair wasn't compared. In the check's AlLaO₃ on Si, the insulator's conduction edge over the channel's valence edge is within 0.1 eV of one group's measured value, and the barrier for holes is 0.36 eV above what follows from that group's gap of the insulator. In the check's LaLuO₃ on Si, the insulator's conduction edge over the channel's valence edge is 0.12 eV below one group's measured value, and the barrier for holes is 0.21 eV above what follows from that group's gap of the insulator. In the check's LaScO₃ on Si, the insulator's conduction edge over the channel's valence edge is 0.18 eV below one group's measured value, and the barrier for holes is within 0.1 eV of what follows from that group's gap of the insulator. This design may miss by another amount.", "this_stack": {"electron_barrier_ev": 0.938, "hole_barrier_ev": 2.655, "r2scan_gap_at_one_k_point_ev": 0.855}, "mean_of_all_stacks": {"electron_barrier_ev": 1.346, "hole_barrier_ev": 2.245, "percent_with_a_gap": 90.0}, "partly_crystallised": false, "strongest_bragg_peak_of_the_cations": 0.259, "mean_atom_of_the_channel_faces": {"bonds_to_insulator_anions": 2.062, "bonds_to_insulator_cations": 0.0, "bonds_along_the_face": 0.0, "share_with_under_four_bonds": 0.0}, "largest_force_left_ev_angstrom": 0.332, "quench_ps": 13.8, "structure_from_learned_potential": {"lattice_angstrom": [[10.88, 0.0, 0.0], [0.0, 10.88, 0.0], [0.0, 0.0, 32.704]], "sites_fractional": [["Si", 0.9796, 0.9717, 0.4148], ["Si", 0.2758, 0.2607, 0.4114], ["Si", 0.9896, 0.4728, 0.418], ["Si", 0.2721, 0.7739, 0.4162], ["Si", 0.4774, 0.99, 0.4151], ["Si", 0.7575, 0.2743, 0.4172], ["Si", 0.4731, 0.4803, 0.4175], ["Si", 0.7677, 0.7676, 0.4144], ["Si", 0.1261, 0.3706, 0.3737], ["Si", 0.3793, 0.1238, 0.3701], ["Si", 0.1254, 0.8721, 0.3738], ["Si", 0.3732, 0.6257, 0.376], ["Si", 0.6219, 0.3817, 0.3749], ["Si", 0.8699, 0.1247, 0.3772], ["Si", 0.6245, 0.8783, 0.3754], ["Si", 0.881, 0.6225, 0.3769], ["Si", 0.998, 0.2457, 0.3333], ["Si", 0.2476, 0.9993, 0.3318], ["Si", 0.0008, 0.7467, 0.333], ["Si", 0.249, 0.5018, 0.3332], ["Si", 0.5047, 0.253, 0.3317], ["Si", 0.7484, 0.0019, 0.3333], ["Si", 0.5012, 0.7488, 0.3337], ["Si", 0.7517, 0.5027, 0.3337], ["Si", 0.125, 0.125, 0.2911], ["Si", 0.375, 0.375, 0.2911], ["Si", 0.125, 0.625, 0.2911], ["Si", 0.375, 0.875, 0.2911], ["Si", 0.625, 0.125, 0.2911], ["Si", 0.875, 0.375, 0.2911], ["Si", 0.625, 0.625, 0.2911], ["Si", 0.875, 0.875, 0.2911], ["Si", 0.0, 0.0, 0.2495], ["Si", 0.25, 0.25, 0.2495], ["Si", 0.0, 0.5, 0.2495], ["Si", 0.25, 0.75, 0.2495], ["Si", 0.5, 0.0, 0.2495], ["Si", 0.75, 0.25, 0.2495], ["Si", 0.5, 0.5, 0.2495], ["Si", 0.75, 0.75, 0.2495], ["Si", 0.125, 0.375, 0.2079], ["Si", 0.375, 0.125, 0.2079], ["Si", 0.125, 0.875, 0.2079], ["Si", 0.375, 0.625, 0.2079], ["Si", 0.625, 0.375, 0.2079], ["Si", 0.875, 0.125, 0.2079], ["Si", 0.625, 0.875, 0.2079], ["Si", 0.875, 0.625, 0.2079], ["Si", 0.0, 0.25, 0.1663], ["Si", 0.25, 0.0, 0.1663], ["Si", 0.0, 0.75, 0.1663], ["Si", 0.25, 0.5, 0.1663], ["Si", 0.5, 0.25, 0.1663], ["Si", 0.75, 0.0, 0.1663], ["Si", 0.5, 0.75, 0.1663], ["Si", 0.75, 0.5, 0.1663], ["Si", 0.125, 0.125, 0.1248], ["Si", 0.375, 0.375, 0.1248], ["Si", 0.125, 0.625, 0.1248], ["Si", 0.375, 0.875, 0.1248], ["Si", 0.625, 0.125, 0.1248], ["Si", 0.875, 0.375, 0.1248], ["Si", 0.625, 0.625, 0.1248], ["Si", 0.875, 0.875, 0.1248], ["Si", 0.0052, 0.9952, 0.0812], ["Si", 0.2537, 0.2463, 0.0837], ["Si", 0.9974, 0.5066, 0.0837], ["Si", 0.2438, 0.7526, 0.0812], ["Si", 0.5097, 0.9976, 0.0822], ["Si", 0.7492, 0.2471, 0.0823], ["Si", 0.503, 0.4986, 0.0837], ["Si", 0.7561, 0.7442, 0.0814], ["Si", 0.1311, 0.3817, 0.046], ["Si", 0.3865, 0.1279, 0.0415], ["Si", 0.1173, 0.869, 0.0333], ["Si", 0.3802, 0.6273, 0.0438], ["Si", 0.6206, 0.3709, 0.0402], ["Si", 0.8812, 0.1239, 0.0411], ["Si", 0.6378, 0.8727, 0.0386], ["Si", 0.8899, 0.6341, 0.0373], ["Si", 0.995, 0.2739, 0.0053], ["Si", 0.2869, 0.9793, 0.0025], ["Si", 0.9812, 0.8065, 0.9695], ["Si", 0.271, 0.4878, 0.004], ["Si", 0.4716, 0.2791, 0.9948], ["Si", 0.7701, 0.9965, 0.9962], ["Si", 0.4907, 0.7592, 0.0004], ["Si", 0.7749, 0.4773, 0.0057], ["La", 0.8073, 0.9764, 0.8851], ["La", 0.4313, 0.4751, 0.7804], ["O", 0.7093, 0.2446, 0.4624], ["O", 0.8935, 0.6173, 0.5177], ["La", 0.0105, 0.4997, 0.9369], ["O", 0.3813, 0.3602, 0.4275], ["O", 0.7913, 0.9798, 0.815], ["O", 0.3573, 0.34, 0.7348], ["La", 0.698, 0.6522, 0.9123], ["La", 0.0253, 0.2298, 0.4692], ["La", 0.0009, 0.2647, 0.8422], ["O", 0.384, 0.6047, 0.8703], ["Sr", 0.0434, 0.6908, 0.7187], ["La", 0.4758, 0.792, 0.8399], ["La", 0.7055, 0.5378, 0.5012], ["O", 0.5774, 0.6412, 0.8001], ["O", 0.4368, 0.5993, 0.7157], ["O", 0.5071, 0.5205, 0.4636], ["La", 0.6127, 0.878, 0.5027], ["O", 0.0037, 0.1889, 0.6189], ["O", 0.858, 0.4377, 0.5885], ["O", 0.5257, 0.703, 0.9561], ["O", 0.9029, 0.948, 0.6356], ["O", 0.5104, 0.242, 0.9474], ["La", 0.97, 0.3758, 0.6468], ["O", 0.6952, 0.0609, 0.9589], ["O", 0.4649, 0.9781, 0.8007], ["O", 0.8363, 0.5941, 0.7568], ["O", 0.8792, 0.9219, 0.9695], ["O", 0.1515, 0.1326, 0.7811], ["O", 0.6215, 0.8518, 0.8887], ["O", 0.9139, 0.4353, 0.8767], ["La", 0.4399, 0.2108, 0.6893], ["O", 0.8733, 0.3735, 0.4257], ["O", 0.0926, 0.7696, 0.7873], ["O", 0.2275, 0.7306, 0.4609], ["O", 0.5109, 0.0458, 0.4599], ["O", 0.9061, 0.6997, 0.9438], ["O", 0.5895, 0.3871, 0.539], ["La", 0.2943, 0.1006, 0.832], ["O", 0.8775, 0.3666, 0.9926], ["La", 0.0649, 0.0487, 0.6698], ["La", 0.013, 0.9669, 0.7875], ["La", 0.647, 0.4246, 0.608], ["O", 0.6327, 0.6162, 0.6372], ["O", 0.6317, 0.1178, 0.8781], ["O", 0.1183, 0.6155, 0.8907], ["La", 0.4961, 0.0137, 0.9271], ["O", 0.0408, 0.014, 0.4577], ["O", 0.0642, 0.9033, 0.5395], ["Sr", 0.267, 0.9981, 0.4992], ["La", 0.03, 0.4733, 0.5469], ["O", 0.1762, 0.0154, 0.6102], ["O", 0.8158, 0.6742, 0.8454], ["La", 0.2207, 0.211, 0.5918], ["O", 0.2844, 0.0523, 0.9588], ["O", 0.6375, 0.1232, 0.7259], ["O", 0.5049, 0.8969, 0.658], ["La", 0.415, 0.8102, 0.7111], ["Sr", 0.1968, 0.804, 0.5978], ["La", 0.3, 0.5302, 0.6546], ["La", 0.5552, 0.7748, 0.6015], ["O", 0.8131, 0.2712, 0.8049], ["O", 0.3589, 0.1719, 0.5363], ["O", 0.3712, 0.8857, 0.427], ["O", 0.8877, 0.1665, 0.8993], ["O", 0.9724, 0.221, 0.7062], ["O", 0.6194, 0.4068, 0.7601], ["O", 0.3864, 0.8678, 0.9863], ["La", 0.1041, 0.0841, 0.9233], ["O", 0.2108, 0.554, 0.9641], ["O", 0.3495, 0.9157, 0.8824], ["O", 0.1129, 0.485, 0.693], ["O", 0.4347, 0.285, 0.8285], ["O", 0.0495, 0.4721, 0.4633], ["O", 0.0607, 0.0357, 0.8549], ["La", 0.4961, 0.2568, 0.4955], ["O", 0.2385, 0.1883, 0.6754], ["O", 0.6339, 0.7818, 0.7236], ["O", 0.059, 0.2633, 0.9607], ["O", 0.7344, 0.4975, 0.9579], ["La", 0.0302, 0.6091, 0.8294], ["O", 0.2265, 0.2349, 0.8824], ["La", 0.7808, 0.2727, 0.7316], ["O", 0.4555, 0.3579, 0.6423], ["La", 0.146, 0.3152, 0.7384], ["O", 0.0962, 0.4213, 0.8011], ["O", 0.9087, 0.8871, 0.731], ["O", 0.7229, 0.9453, 0.5523], ["La", 0.6187, 0.1304, 0.807], ["O", 0.4087, 0.847, 0.5292], ["La", 0.6563, 0.5712, 0.7078], ["La", 0.759, 0.7806, 0.7805], ["O", 0.5935, 0.6762, 0.5357], ["O", 0.2308, 0.1951, 0.4531], ["La", 0.3658, 0.6438, 0.5219], ["O", 0.0585, 0.2436, 0.5329], ["O", 0.1558, 0.4234, 0.6059], ["O", 0.3676, 0.3858, 0.9834], ["O", 0.1575, 0.6469, 0.5397], ["La", 0.7362, 0.4801, 0.8199], ["La", 0.27, 0.7253, 0.9205], ["La", 0.4022, 0.3874, 0.89], ["O", 0.3785, 0.6585, 0.5962], ["La", 0.9236, 0.026, 0.5738], ["O", 0.0899, 0.8544, 0.9386], ["La", 0.0269, 0.7568, 0.4941], ["La", 0.7266, 0.2836, 0.9217], ["O", 0.6208, 0.4382, 0.8814], ["Sr", 0.7313, 0.9454, 0.6855], ["O", 0.8777, 0.8656, 0.4297], ["O", 0.234, 0.7445, 0.6758], ["O", 0.7048, 0.7218, 0.4562], ["O", 0.7539, 0.3923, 0.6736]]}, "structure_after_r2scan": {"lattice_angstrom": [[10.88, 0.0, 0.0], [0.0, 10.88, 0.0], [0.0, 0.0, 32.704]], "sites_fractional": [["Si", 0.978, 0.9729, 0.4148], ["Si", 0.2747, 0.263, 0.4109], ["Si", 0.9866, 0.4742, 0.4184], ["Si", 0.2691, 0.7765, 0.4162], ["Si", 0.4767, 0.9919, 0.4151], ["Si", 0.753, 0.2787, 0.4184], ["Si", 0.469, 0.4846, 0.4173], ["Si", 0.764, 0.7704, 0.4147], ["Si", 0.1228, 0.3726, 0.3737], ["Si", 0.3791, 0.1262, 0.37], ["Si", 0.1222, 0.8733, 0.3735], ["Si", 0.3696, 0.6284, 0.3757], ["Si", 0.62, 0.3853, 0.3752], ["Si", 0.8669, 0.1276, 0.3782], ["Si", 0.6233, 0.8802, 0.3752], ["Si", 0.8787, 0.6246, 0.3776], ["Si", 0.9971, 0.2454, 0.3334], ["Si", 0.2479, 0.9996, 0.3319], ["Si", 0.9995, 0.7463, 0.3328], ["Si", 0.2483, 0.5014, 0.3329], ["Si", 0.5052, 0.2542, 0.3317], ["Si", 0.7488, 0.0025, 0.3333], ["Si", 0.5003, 0.7495, 0.3336], ["Si", 0.7518, 0.5031, 0.3336], ["Si", 0.125, 0.125, 0.2911], ["Si", 0.375, 0.375, 0.2911], ["Si", 0.125, 0.625, 0.2911], ["Si", 0.375, 0.875, 0.2911], ["Si", 0.625, 0.125, 0.2911], ["Si", 0.875, 0.375, 0.2911], ["Si", 0.625, 0.625, 0.2911], ["Si", 0.875, 0.875, 0.2911], ["Si", 0.0, 0.0, 0.2495], ["Si", 0.25, 0.25, 0.2495], ["Si", 0.0, 0.5, 0.2495], ["Si", 0.25, 0.75, 0.2495], ["Si", 0.5, 0.0, 0.2495], ["Si", 0.75, 0.25, 0.2495], ["Si", 0.5, 0.5, 0.2495], ["Si", 0.75, 0.75, 0.2495], ["Si", 0.125, 0.375, 0.2079], ["Si", 0.375, 0.125, 0.2079], ["Si", 0.125, 0.875, 0.2079], ["Si", 0.375, 0.625, 0.2079], ["Si", 0.625, 0.375, 0.2079], ["Si", 0.875, 0.125, 0.2079], ["Si", 0.625, 0.875, 0.2079], ["Si", 0.875, 0.625, 0.2079], ["Si", 0.0, 0.25, 0.1663], ["Si", 0.25, 0.0, 0.1663], ["Si", 0.0, 0.75, 0.1663], ["Si", 0.25, 0.5, 0.1663], ["Si", 0.5, 0.25, 0.1663], ["Si", 0.75, 0.0, 0.1663], ["Si", 0.5, 0.75, 0.1663], ["Si", 0.75, 0.5, 0.1663], ["Si", 0.125, 0.125, 0.1248], ["Si", 0.375, 0.375, 0.1248], ["Si", 0.125, 0.625, 0.1248], ["Si", 0.375, 0.875, 0.1248], ["Si", 0.625, 0.125, 0.1248], ["Si", 0.875, 0.375, 0.1248], ["Si", 0.625, 0.625, 0.1248], ["Si", 0.875, 0.875, 0.1248], ["Si", 0.0004, 0.9968, 0.0808], ["Si", 0.2525, 0.2469, 0.0843], ["Si", 0.996, 0.5044, 0.0845], ["Si", 0.238, 0.7548, 0.0814], ["Si", 0.5068, 0.9993, 0.0831], ["Si", 0.747, 0.2506, 0.0827], ["Si", 0.4991, 0.5021, 0.0841], ["Si", 0.7546, 0.7448, 0.0819], ["Si", 0.1248, 0.3764, 0.0466], ["Si", 0.3845, 0.129, 0.0426], ["Si", 0.1103, 0.8702, 0.0324], ["Si", 0.3707, 0.6275, 0.0448], ["Si", 0.6179, 0.3756, 0.0411], ["Si", 0.8733, 0.1256, 0.041], ["Si", 0.631, 0.8729, 0.0404], ["Si", 0.887, 0.631, 0.0391], ["Si", 0.9906, 0.271, 0.0038], ["Si", 0.28, 0.9821, 0.0048], ["Si", 0.978, 0.8238, 0.9694], ["Si", 0.2597, 0.4871, 0.0052], ["Si", 0.4686, 0.2836, 0.9976], ["Si", 0.7536, 0.9998, 0.9974], ["Si", 0.48, 0.7637, 0.0031], ["Si", 0.773, 0.4795, 0.0063], ["La", 0.7821, 0.9682, 0.8925], ["La", 0.3985, 0.4891, 0.7733], ["O", 0.6992, 0.2516, 0.4633], ["O", 0.8867, 0.618, 0.5117], ["La", 0.9895, 0.5074, 0.9364], ["O", 0.379, 0.3634, 0.4271], ["O", 0.8009, 0.989, 0.8208], ["O", 0.3364, 0.3188, 0.7383], ["La", 0.6591, 0.6462, 0.9112], ["La", 0.0255, 0.2288, 0.4679], ["La", 0.9459, 0.2482, 0.8371], ["O", 0.3885, 0.6226, 0.8803], ["Sr", 0.0216, 0.6938, 0.7177], ["La", 0.4404, 0.8016, 0.8389], ["La", 0.6961, 0.54, 0.5008], ["O", 0.5464, 0.6408, 0.8028], ["O", 0.4026, 0.6207, 0.7109], ["O", 0.4987, 0.5265, 0.4638], ["La", 0.6073, 0.8773, 0.5039], ["O", 0.9817, 0.1887, 0.6163], ["O", 0.8424, 0.452, 0.5841], ["O", 0.5177, 0.7003, 0.9604], ["O", 0.8937, 0.9443, 0.6424], ["O", 0.5122, 0.253, 0.9507], ["La", 0.9538, 0.3785, 0.6425], ["O", 0.6773, 0.0564, 0.9589], ["O", 0.4368, 0.0053, 0.8053], ["O", 0.8117, 0.5966, 0.7598], ["O", 0.8651, 0.9256, 0.973], ["O", 0.1482, 0.0901, 0.7566], ["O", 0.5979, 0.8561, 0.8831], ["O", 0.8984, 0.4172, 0.877], ["La", 0.4284, 0.2156, 0.6864], ["O", 0.8693, 0.3769, 0.4283], ["O", 0.0861, 0.7423, 0.7886], ["O", 0.2279, 0.7383, 0.462], ["O", 0.5064, 0.0439, 0.461], ["O", 0.9093, 0.7089, 0.9469], ["O", 0.5716, 0.3968, 0.54], ["La", 0.2856, 0.1557, 0.8169], ["O", 0.8733, 0.3657, 0.9933], ["La", 0.0634, 0.0433, 0.6717], ["La", 0.025, 0.9489, 0.7882], ["La", 0.6355, 0.4711, 0.6057], ["O", 0.6213, 0.6634, 0.6385], ["O", 0.6244, 0.1322, 0.8781], ["O", 0.1031, 0.6082, 0.8879], ["La", 0.4604, 0.0419, 0.9198], ["O", 0.0435, 0.0105, 0.4579], ["O", 0.0205, 0.8943, 0.5432], ["Sr", 0.2728, 0.9999, 0.4958], ["La", 0.0202, 0.4779, 0.5431], ["O", 0.1557, 0.0137, 0.6089], ["O", 0.797, 0.6619, 0.8476], ["La", 0.1999, 0.2084, 0.5892], ["O", 0.2707, 0.058, 0.9623], ["O", 0.6213, 0.1371, 0.7264], ["O", 0.4834, 0.9353, 0.6611], ["La", 0.3799, 0.8351, 0.7093], ["Sr", 0.1571, 0.8023, 0.5997], ["La", 0.2882, 0.5226, 0.65], ["La", 0.5278, 0.8141, 0.6019], ["O", 0.7678, 0.2818, 0.7993], ["O", 0.3514, 0.17, 0.5365], ["O", 0.3686, 0.8889, 0.4258], ["O", 0.8837, 0.1502, 0.899], ["O", 0.9441, 0.2311, 0.7028], ["O", 0.588, 0.4309, 0.7511], ["O", 0.378, 0.8714, 0.988], ["La", 0.1164, 0.0926, 0.9161], ["O", 0.1945, 0.5483, 0.9654], ["O", 0.325, 0.9004, 0.8882], ["O", 0.0997, 0.4908, 0.6911], ["O", 0.4259, 0.3369, 0.8256], ["O", 0.0527, 0.4733, 0.4627], ["O", 0.0942, 0.0838, 0.8435], ["La", 0.4855, 0.263, 0.4965], ["O", 0.2243, 0.2092, 0.6678], ["O", 0.6076, 0.8049, 0.7321], ["O", 0.0512, 0.2594, 0.9588], ["O", 0.7399, 0.5052, 0.9579], ["La", 0.0077, 0.5825, 0.8282], ["O", 0.3001, 0.196, 0.8878], ["La", 0.7529, 0.2998, 0.7258], ["O", 0.4542, 0.3836, 0.6453], ["La", 0.1241, 0.309, 0.7324], ["O", 0.086, 0.3814, 0.8021], ["O", 0.8898, 0.8804, 0.7389], ["O", 0.6838, 0.9436, 0.5618], ["La", 0.6212, 0.1172, 0.8059], ["O", 0.4071, 0.8515, 0.5299], ["La", 0.6307, 0.601, 0.7065], ["La", 0.7449, 0.7837, 0.7864], ["O", 0.5866, 0.677, 0.5392], ["O", 0.2332, 0.1967, 0.4532], ["La", 0.3582, 0.6488, 0.5245], ["O", 0.055, 0.2538, 0.5308], ["O", 0.1432, 0.427, 0.6029], ["O", 0.361, 0.3869, 0.9871], ["O", 0.1475, 0.6529, 0.5391], ["La", 0.6901, 0.4839, 0.8176], ["La", 0.2541, 0.727, 0.9233], ["La", 0.4029, 0.3958, 0.8921], ["O", 0.3551, 0.6713, 0.5993], ["La", 0.896, 0.0206, 0.5797], ["O", 0.0725, 0.8798, 0.935], ["La", 0.0203, 0.7622, 0.4921], ["La", 0.7242, 0.2832, 0.9237], ["O", 0.6131, 0.4419, 0.8864], ["Sr", 0.7148, 0.9533, 0.6905], ["O", 0.8741, 0.8689, 0.4305], ["O", 0.1876, 0.8064, 0.6799], ["O", 0.6984, 0.7267, 0.4566], ["O", 0.7432, 0.4271, 0.6692]]}, "definitions": "The barrier for holes is the channel's valence edge less the insulator's, and that for electrons is the insulator's conduction edge less the channel's. By our own rule, the glass's valence edge passes over one filled level for every 20 anions, which in oxides usually puts it 0.2 to 0.7 eV under the highest, and with nitrogen can put it further. Its conduction edge passes over up to as many empty levels that are spread over fewer than ten atoms.", "run_times": ["r²SCAN and HSE06 on the channel's crystal in our DFT code (8 atoms): 26 s on 16 vCPUs (Intel Xeon).", "melt, quench and vibrations of the glass with PET-MAD, 6 runs (93 atoms): 1,514 to 1,642 s each on 4 vCPUs (AMD EPYC).", "r²SCAN relaxation of the glass in our DFT code, 6 runs (93 atoms): 165 to 1,077 s each on 16 vCPUs (AMD EPYC, Intel Xeon).", "levels of the glass in our DFT code, once with HSE06 and twice with dielectric-dependent PBE0, 6 runs (93 atoms): 235 to 712 s each on 16 vCPUs (AMD EPYC, Intel Xeon).", "melt and quench of the insulator on the channel with PET-MAD, 10 runs (202 atoms): 482 to 1,127 s each on 16 vCPUs (AMD EPYC, Intel Xeon).", "r²SCAN relaxation of the stack in our DFT code, 10 runs (202 atoms): 127 to 354 s each on 16 vCPUs (AMD EPYC, Intel Xeon)."]}